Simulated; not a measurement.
{"formula": "SrHfTeO6", "space_group": "P-31c", "property": "Bader charges", "method": {"name": "r²SCAN, with Bader's analysis of the density", "program": "our DFT code", "known_error": "In our tests on over 100 crystals, our DFT code's and VASP's mean charges of an element differed by 0.01 e in the median, and by about 0.3 e at most, in perchlorates, where our DFT code's match a calculation with all the electrons."}, "notes": ["A Bader charge is not an oxidation state: in a salt it's usually smaller, and in an alloy it also counts how the atoms share the space.", "Our own script averages the atoms' charges, and gives any maximum of the density on a bond between two like atoms of a non-metal or metalloid to those atoms.", "The values leave out spin–orbit coupling.", "The remaining notes are on the crystal's structure and ground state.", "The gap in r²SCAN is typically 20 to 30% too narrow, by our tests."], "values": {"mean_charges_e": {"Sr": 1.72, "Hf": 2.71, "Te": 3.43, "O": -1.31}, "mean_basin_volumes_Å3": {"Sr": 17.9, "Hf": 10.2, "Te": 8.5, "O": 16.0}}, "structure": {"cell": {"a": 5.388, "c": 10.554}, "sites": [["Sr", "2b", 0, 0, 0], ["Hf", "2c", "1/3", "2/3", 0.25], ["Te", "2d", "2/3", "1/3", 0.25], ["O", "12i", 0.0217, 0.3886, 0.6468]], "relaxed_in": "r²SCAN", "starting_structure": "a calculated one from the Alexandria database"}, "ground_state": {"method": "r²SCAN", "program": "our DFT code", "energy_above_hull_meV_per_atom": 12, "magnetic_order": "none"}, "run_times": {"this_property": ["Our DFT code, r²SCAN single point with Bader charges (18 atoms, 196 k-points): 22 s on 4 vCPUs (AMD EPYC)."]}}